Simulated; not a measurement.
{"material": "amorphous SiO₂/largely crystalline HfO₂ with an oxide layer of 50% Ge and 50% Pm", "family": "dipole layers between amorphous silica and largely crystalline hafnia", "design": {"dopant": "Pm", "codopant": "Ge", "share": 50}, "added_cations_1e14_per_cm2": {"Ge": 3.63, "Pm": 3.63}, "method": "Learned potentials made this structure. NEP89 quenched the two films, and PET-MAD relaxed them, and then, with every mass set to 25 u, melted the middle of the stack at 5000 K, held it at 3200 K for 4.5 ps, cooled it to 1400 K in 9 ps and then to 100 K, and relaxed it. r²SCAN in our DFT code at 500 eV (PAW, Γ point, dipole correction) then relaxed it for up to 12 steps, towards 0.12 eV/Å. Atoms tagged 0 stayed where the potentials put them, and those tagged 2 moved as one body. The undoped stacks' and crystalline oxides' values were calculated beforehand in our DFT code, with the same PAW files. A threshold shift is the vacuum step of a blank, which is the same stack with a layer of HfO₂, less this stack's. The learned potential is poor for open 4f shells, so it melted La in place of Pm, and only the DFT relaxation tells the two apart. There Pm is trivalent, with its 4f electrons held in the core, so their levels are left out of the gap.", "check_against_measurements": "This method missed its check: for six elements, differences between mean shifts were 0.32 V off, where 0.25 was allowed and predicting no change gives 0.44. That supports a large change's direction, and not its size. The other quantities are unchecked. No measured shift was compared for Ge. No measured shift was compared for Pm.", "limits": "There is no silicon channel, gate metal or fixed charge, and the layer was put at the interface by hand. The potentials have no explicit long-range electrostatics. PET-MAD's energies favour large dipoles more than r²SCAN's do, so it probably exaggerates differences between layers. The slab's free faces can set its gap. The melt's height is fixed by an assumed volume for each oxide, which the added thickness mostly repeats.", "note": "This is one small glass. Its step scatters from glass to glass by 0.6 to 1.2 V, depending on the layer, so only the mean of many is a prediction. A state's shares are as our DFT code divides it among the atoms, and another division would give other shares.", "caution": "Some of these results are doubtful; see the notes after them.", "zero_of_the_shifts": "The blank only adds HfO₂ to HfO₂, which should shift nothing, yet its vacuum step lies 0.26 ± 0.05 V from that of the stack with no layer, for an unknown cause. So the zero of these shifts is unsure by about that much, and those from the blank were mostly more negative than the measured ones. This layer's mean shift is negative from the blank and positive from the stack with no layer, so the calculation doesn't show which way it moves a threshold.", "threshold_shift_of_all_cells_V": {"mean": -0.233, "standard_error": 0.072, "cells": 126, "mean_from_the_stack_with_no_layer": 0.036}, "r2SCAN": {"vacuum_step_hafnia_less_silica_eV": -0.393, "slab_gap_eV": 4.157, "highest_filled_state_shares": {"O": 0.95, "Si": 0.0, "Hf": 0.04, "Ge": 0.0, "Pm": 0.0}, "lowest_empty_state_shares": {"O": 0.52, "Si": 0.01, "Hf": 0.28, "Ge": 0.18, "Pm": 0.02}, "threshold_shift_V": -0.614, "largest_force_left_eV_per_angstrom": 0.086, "dopants": {"Ge": {"effective_coordination_number": 4.69, "oxygen_bond_angstrom": 1.83, "share_of_its_oxygens_on_Si": 0.26, "share_of_its_oxygens_on_Hf": 0.68}, "Pm": {"effective_coordination_number": 4.92, "oxygen_bond_angstrom": 2.343, "share_of_its_oxygens_on_Si": 0.28, "share_of_its_oxygens_on_Hf": 0.67}}, "Si_O_Si_bridges": 42, "oxygens_on_one_Si": 11, "O_O_bonds": 0}, "structure_from_the_learned_potentials": {"cell_angstrom": [10.5, 10.5, 29.0], "elements": "O Si O Si O O O O O O Si O Si O O O O Si O Si O O O Si O O Si O O O O Si Si Si O O Si O Si O O O O O O O Si Si Si O Si O Si Si O Si O O O O Si O Si Si O O O O O O Si O O Hf O O Hf Hf Hf Hf O Hf O O Hf O Hf Hf Hf Hf O Hf O O O Hf O O Hf Hf O O O O O O O O O O O Hf Hf O O O O O Hf O Hf Hf O Hf Hf O O O Hf O O O O O O O Hf O O O O O O O O Ge O Ge Ge O O O Pm O O Pm O Ge O Pm O O O O Pm O", "tags": "0111001110100100101001000110011000001110001100011101000001111011111110112112122221121222211112211221122221221212112122212112111222211211111212111111111111111111111111", "positions_angstrom": [[3.092, 1.121, 7.494], [8.26, 8.348, 10.51], [5.323, 6.117, 9.621], [6.841, 1.434, 11.807], [2.183, 6.984, 5.703], [3.866, 6.94, 7.743], [1.982, 2.398, 9.351], [9.667, 8.191, 9.676], [2.574, 1.419, 11.658], [9.058, 6.115, 8.412], [2.17, 10.393, 11.245], [5.565, 9.463, 7.336], [1.804, 0.98, 8.459], [0.264, 5.958, 10.405], [3.583, 2.873, 5.68], [0.832, 9.074, 6.341], [10.419, 1.66, 11.861], [8.568, 6.41, 6.902], [2.046, 10.329, 9.6], [7.041, 9.083, 7.897], [3.903, 4.361, 7.977], [4.654, 6.381, 15.653], [1.005, 6.893, 8.014], [4.42, 4.039, 6.463], [9.868, 6.897, 6.012], [7.562, 6.914, 10.984], [5.021, 3.874, 12.475], [9.535, 0.22, 5.333], [8.294, 2.97, 7.963], [3.96, 3.548, 11.208], [7.404, 1.804, 10.286], [8.001, 0.454, 5.866], [0.483, 0.132, 6.068], [3.167, 1.306, 5.889], [6.786, 10.088, 5.128], [8.024, 4.979, 6.279], [1.669, 5.662, 11.135], [7.152, 4.408, 9.97], [10.288, 3.217, 11.601], [7.524, 7.674, 7.144], [7.779, 2.079, 5.687], [0.487, 0.898, 7.515], [7.149, 8.976, 9.495], [9.814, 4.118, 12.844], [7.997, 10.326, 7.395], [5.934, 3.531, 6.669], [3.774, 6.914, 6.099], [8.058, 3.129, 9.58], [2.598, 2.773, 10.811], [5.456, 8.75, 13.574], [7.532, 3.424, 6.611], [5.79, 5.316, 12.089], [3.947, 5.738, 8.85], [5.308, 9.598, 5.739], [4.627, 8.132, 5.387], [0.841, 7.464, 6.49], [4.285, 0.281, 5.321], [9.514, 3.449, 10.227], [8.059, 1.037, 12.783], [5.671, 0.3, 11.806], [4.739, 10.045, 12.936], [4.343, 5.45, 5.635], [10.311, 6.811, 9.131], [6.493, 5.712, 10.651], [1.403, 3.877, 11.375], [3.332, 9.565, 12.091], [1.873, 6.488, 12.44], [2.783, 5.681, 9.968], [0.785, 9.8, 11.819], [1.712, 0.873, 5.256], [10.063, 3.985, 14.457], [9.688, 7.652, 14.971], [3.692, 3.053, 21.865], [9.148, 6.417, 19.732], [5.273, 3.32, 19.086], [8.893, 8.3, 23.82], [1.048, 8.391, 18.645], [10.19, 3.049, 23.448], [2.278, 8.301, 22.347], [4.942, 3.049, 23.45], [6.413, 10.049, 22.058], [9.003, 10.022, 19.686], [8.629, 9.255, 11.774], [8.942, 6.548, 21.862], [1.468, 1.56, 18.118], [8.892, 1.302, 23.82], [10.189, 6.548, 23.448], [10.191, 10.048, 23.449], [7.527, 1.299, 22.344], [3.578, 7.756, 16.512], [2.249, 10.101, 18.368], [6.44, 1.457, 18.329], [5.283, 6.052, 18.565], [8.942, 10.048, 21.862], [3.644, 8.302, 23.823], [6.509, 8.069, 18.399], [7.757, 6.274, 18.193], [3.643, 4.806, 23.824], [2.277, 4.802, 22.348], [3.786, 6.635, 19.796], [10.102, 9.697, 17.88], [0.834, 4.799, 23.87], [3.643, 1.302, 23.822], [8.893, 4.801, 23.821], [1.164, 6.551, 22.059], [6.499, 4.203, 16.817], [8.943, 3.049, 21.861], [6.086, 8.298, 23.868], [2.678, 1.552, 20.104], [6.415, 3.049, 22.059], [10.147, 4.711, 19.894], [4.941, 10.048, 23.449], [10.488, 6.283, 16.053], [10.086, 10.149, 14.069], [6.085, 1.299, 23.871], [7.394, 10.012, 18.306], [1.164, 3.049, 22.061], [1.164, 10.051, 22.06], [7.528, 4.799, 22.344], [7.879, 1.276, 20.149], [2.276, 1.3, 22.348], [8.532, 3.143, 16.567], [2.462, 8.274, 20.257], [7.527, 8.3, 22.345], [3.881, 9.858, 19.661], [2.985, 4.763, 20.236], [7.483, 4.969, 20.248], [3.692, 10.05, 21.864], [4.94, 6.548, 23.448], [6.413, 6.549, 22.057], [3.693, 6.552, 21.864], [5.082, 8.219, 20.05], [10.476, 1.154, 19.701], [0.835, 8.3, 23.872], [2.745, 3.122, 18.168], [10.273, 8.293, 20.114], [9.397, 2.881, 19.785], [2.643, 7.007, 18.153], [1.728, 7.224, 15.762], [0.835, 1.298, 23.872], [5.217, 0.719, 19.631], [6.085, 4.798, 23.87], [7.792, 3.184, 18.541], [7.781, 8.225, 20.089], [7.626, 1.428, 16.535], [6.628, 4.788, 18.615], [2.21, 1.411, 16.179], [3.678, 0.556, 15.71], [3.596, 3.119, 19.801], [10.384, 6.796, 17.987], [4.33, 0.702, 14.046], [8.927, 4.894, 15.35], [1.288, 8.41, 13.773], [6.206, 2.793, 12.39], [10.21, 2.751, 17.726], [8.688, 9.859, 15.975], [0.886, 4.718, 15.007], [9.608, 0.144, 12.476], [7.012, 8.182, 16.334], [6.542, 6.98, 14.53], [3.094, 9.395, 15.443], [4.873, 1.373, 16.762], [9.69, 2.526, 14.993], [4.685, 8.929, 17.752], [4.218, 3.907, 16.216], [4.411, 3.966, 13.935]]}, "structure_after_r2SCAN": {"cell_angstrom": [10.5, 10.5, 29.0], "elements": "O Si O Si O O O O O O Si O Si O O O O Si O Si O O O Si O O Si O O O O Si Si Si O O Si O Si O O O O O O O Si Si Si O Si O Si Si O Si O O O O Si O Si Si O O O O O O Si O O Hf O O Hf Hf Hf Hf O Hf O O Hf O Hf Hf Hf Hf O Hf O O O Hf O O Hf Hf O O O O O O O O O O O Hf Hf O O O O O Hf O Hf Hf O Hf Hf O O O Hf O O O O O O O Hf O O O O O O O O Ge O Ge Ge O O O Pm O O Pm O Ge O Pm O O O O Pm O", "tags": "0111001110100100101001000110011000001110001100011101000001111011111110112112122221121222211112211221122221221212112122212112111222211211111212111111111111111111111111", "positions_angstrom": [[3.092, 1.121, 7.494], [8.261, 8.286, 10.519], [5.364, 6.037, 9.584], [6.872, 1.294, 11.673], [2.183, 6.984, 5.703], [3.866, 6.94, 7.743], [1.957, 2.374, 9.341], [9.689, 8.13, 9.717], [2.609, 1.302, 11.604], [9.058, 6.115, 8.412], [2.196, 10.274, 11.163], [5.565, 9.463, 7.336], [1.804, 0.98, 8.459], [0.282, 5.848, 10.354], [3.583, 2.873, 5.68], [0.832, 9.074, 6.341], [10.461, 1.572, 11.795], [8.568, 6.41, 6.902], [1.983, 10.278, 9.532], [7.041, 9.083, 7.897], [3.903, 4.361, 7.977], [4.363, 6.023, 15.274], [1.005, 6.893, 8.014], [4.42, 4.039, 6.463], [9.868, 6.897, 6.012], [7.544, 6.853, 10.989], [5.003, 3.68, 12.363], [9.535, 0.22, 5.333], [8.294, 2.97, 7.963], [3.994, 3.439, 11.059], [7.461, 1.723, 10.19], [8.001, 0.454, 5.866], [0.483, 0.132, 6.068], [3.167, 1.306, 5.889], [6.786, 10.088, 5.128], [8.024, 4.979, 6.279], [1.668, 5.59, 11.128], [7.251, 4.351, 10.001], [10.317, 3.113, 11.466], [7.524, 7.674, 7.144], [7.779, 2.079, 5.687], [0.487, 0.898, 7.515], [7.176, 8.93, 9.484], [9.658, 4.053, 12.579], [7.997, 10.326, 7.395], [5.934, 3.531, 6.669], [3.774, 6.914, 6.099], [8.115, 3.065, 9.558], [2.607, 2.672, 10.793], [5.522, 8.451, 13.151], [7.532, 3.424, 6.611], [5.786, 5.156, 12.044], [3.947, 5.738, 8.85], [5.308, 9.598, 5.739], [4.627, 8.132, 5.387], [0.841, 7.464, 6.49], [4.285, 0.281, 5.321], [9.636, 3.305, 10.047], [8.076, 0.976, 12.679], [5.776, 0.111, 11.554], [4.802, 9.774, 12.586], [4.343, 5.45, 5.635], [10.324, 6.769, 9.135], [6.517, 5.63, 10.627], [1.437, 3.797, 11.368], [3.437, 9.375, 11.708], [1.803, 6.415, 12.442], [2.82, 5.685, 10.0], [0.841, 9.728, 11.844], [1.712, 0.873, 5.256], [9.891, 3.808, 14.176], [9.341, 7.37, 14.486], [3.457, 2.466, 21.407], [8.941, 5.851, 19.325], [5.082, 2.722, 18.653], [8.658, 7.712, 23.362], [0.847, 7.803, 18.126], [9.954, 2.461, 22.99], [2.043, 7.714, 21.889], [4.706, 2.462, 22.992], [6.178, 9.462, 21.6], [8.826, 9.448, 19.24], [8.662, 9.186, 11.766], [8.707, 5.961, 21.404], [1.293, 1.021, 17.628], [8.657, 0.714, 23.362], [9.954, 5.961, 22.99], [9.956, 9.461, 22.991], [7.291, 0.712, 21.886], [3.292, 7.399, 16.118], [2.043, 9.526, 17.869], [6.232, 0.914, 17.915], [5.021, 5.367, 18.085], [8.706, 9.461, 21.404], [3.408, 7.715, 23.365], [6.31, 7.538, 17.986], [7.532, 5.747, 17.776], [3.408, 4.218, 23.366], [2.042, 4.215, 21.89], [3.568, 6.039, 19.341], [9.841, 9.091, 17.403], [0.599, 4.212, 23.412], [3.408, 0.715, 23.364], [8.658, 4.213, 23.363], [0.929, 5.964, 21.601], [6.341, 3.685, 16.384], [8.708, 2.462, 21.404], [5.851, 7.711, 23.41], [2.484, 0.973, 19.601], [6.18, 2.461, 21.601], [9.904, 4.122, 19.496], [4.706, 9.461, 22.991], [10.071, 6.051, 15.707], [9.992, 10.0, 14.046], [5.85, 0.712, 23.413], [7.195, 9.463, 17.858], [0.929, 2.462, 21.603], [0.929, 9.464, 21.602], [7.292, 4.212, 21.886], [7.679, 0.72, 19.695], [2.041, 0.713, 21.89], [8.358, 2.619, 16.132], [2.237, 7.684, 19.776], [7.291, 7.712, 21.887], [3.641, 9.3, 19.216], [2.753, 4.171, 19.78], [7.243, 4.417, 19.813], [3.457, 9.463, 21.406], [4.705, 5.961, 22.99], [6.178, 5.961, 21.599], [3.458, 5.965, 21.406], [4.852, 7.625, 19.557], [10.289, 0.542, 19.26], [0.6, 7.712, 23.414], [2.572, 2.595, 17.684], [10.06, 7.748, 19.638], [9.211, 2.278, 19.35], [2.486, 6.394, 17.687], [1.189, 7.334, 15.805], [0.6, 0.711, 23.414], [5.034, 0.103, 19.191], [5.85, 4.211, 23.412], [7.62, 2.653, 18.1], [7.554, 7.665, 19.655], [7.459, 0.92, 16.076], [6.461, 4.234, 18.184], [2.028, 0.874, 15.715], [3.562, 0.144, 15.276], [3.393, 2.548, 19.335], [10.162, 6.152, 17.662], [4.386, 0.384, 13.725], [8.662, 4.557, 15.045], [0.974, 8.244, 13.666], [6.195, 2.626, 12.275], [10.019, 2.143, 17.307], [8.392, 9.344, 15.656], [0.656, 4.653, 14.728], [9.624, 0.095, 12.464], [6.847, 7.653, 15.965], [6.238, 6.606, 14.148], [3.015, 8.977, 14.865], [4.691, 0.898, 16.413], [9.684, 2.301, 14.611], [4.485, 8.439, 17.296], [4.128, 3.621, 16.031], [4.306, 3.692, 13.772]]}, "notes_on_the_results": {"known_limit": "Where our DFT code holds a lanthanide's 4f shell in the core, it uses pslibrary's PAW files with an added f projector. That projector was set by agreement with VASP, so a repeat in VASP isn't wholly independent. "}, "run_times": ["melt and quench of 2 cells with the learned potential PET-MAD, 64 runs (166 atoms): 2,229 to 7,440 s each on 4 vCPUs (AMD EPYC, Intel Xeon).", "r²SCAN relaxation in our DFT code, 127 runs (166 atoms): 146 to 2,264 s each on 16 vCPUs (AMD EPYC, Intel Xeon).", "HSE06 single point in our DFT code, 4 runs (166 atoms): 524 to 1,050 s each on 16 vCPUs (AMD EPYC, Intel Xeon)."]}